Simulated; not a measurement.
{"formula": "C10H10N4", "space_group": "P-1", "property": "refractive index and optical absorption", "method": {"name": "r²SCAN+rVV10 by independent particles, moved to HSE06's gap, without excitons, local fields, phonons or spin–orbit coupling", "program": "dft", "known_error": "In our tests on three crystals of molecules or rare-gas atoms the refractive index was 6 to 9% too high, partly because their relaxed cells are denser than the measured ones."}, "notes": ["Local fields, which are strong in a molecule or a molecular ion, would lower the index most along its bonds, and can halve the birefringence.", "The onsets rest on HSE06's gap, which is too narrow in such crystals, and leave out excitons, which lower a real edge and so take back much of that error, or reverse it. In our two tests, that gap lay 0.3 and 0.4 eV above the measured edge of absorption.", "Coordinates of k are in the reciprocal axes of the conventional cell.", "The remaining notes are on the crystal's structure and ground state.", "In a crystal of molecules, the gap in r²SCAN+rVV10 was typically 35 to 45% narrower than by G₀W₀ in our tests."], "values": {"refractive_index_at_long_wavelengths": 1.86, "electronic_permittivity": 3.45, "refractive_index_at_589_nm": 1.93, "refractive_index_at_589_nm_by_polarisation": {"at 21° from b": 1.55, "at 26° from a": 2.02, "at 19° from c": 2.15}, "birefringence_at_long_wavelengths": 0.514, "birefringence_at_589_nm": 0.598, "abbe_number": 15, "onset_of_direct_absorption_at_1_per_μm_eV": 3.49, "onset_above_band_gap_eV": 0.08, "onset_of_direct_absorption_at_10_per_μm_eV": 3.74, "direct_absorption_at_589_nm_per_μm": 0, "efficiency_of_an_ideal_solar_cell_0.5_μm_thick_by_direct_absorption_percent": 1.3}, "structure": {"cell": {"a": 6.826, "b": 6.999, "c": 9.253, "alpha": 93.97, "beta": 90.49, "gamma": 107}, "sites": [["C", "2i", -0.0061, 0.1287, 0.3133], ["C", "2i", 0.0017, 0.2821, 0.9302], ["C", "2i", 0.0751, 0.8424, 0.822], ["C", "2i", 0.0662, 0.2452, 0.076], ["C", "2i", 0.0919, 0.4104, 0.7115], ["C", "2i", 0.2035, 0.7769, 0.1155], ["C", "2i", 0.2031, 0.1887, 0.3435], ["C", "2i", 0.2483, 0.7411, 0.2563], ["C", "2i", 0.274, 0.2997, 0.1178], ["C", "2i", 0.4636, 0.8073, 0.3156], ["H", "2i", 0.1121, 0.9354, 0.6044], ["H", "2i", 0.1922, 0.5567, 0.5323], ["H", "2i", 0.2382, 0.8849, 0.8465], ["H", "2i", 0.2622, 0.1708, 0.4493], ["H", "2i", 0.3262, 0.8496, 0.0469], ["H", "2i", 0.3798, 0.5819, 0.6718], ["H", "2i", 0.389, 0.3692, 0.0422], ["H", "2i", 0.4749, 0.7326, 0.4133], ["H", "2i", 0.4305, 0.227, 0.763], ["H", "2i", 0.4887, 0.0303, 0.6579], ["N", "2i", 0.1027, 0.6492, 0.344], ["N", "2i", 0.15, 0.3764, 0.8443], ["N", "2i", 0.2383, 0.5105, 0.6257], ["N", "2i", 0.3419, 0.2727, 0.2481]], "relaxed_in": "r²SCAN+rVV10", "starting_structure": "a measured one from the Crystallography Open Database"}, "ground_state": {"method": "r²SCAN+rVV10", "program": "dft", "energy_above_hull_meV_per_atom": 159, "magnetic_order": "none"}, "notes_on_the_results": {"notes": ["Every transition is moved up by 0.79 eV, which makes the least direct gap 3.47 eV, as in HSE06. The band gap in HSE06 is 3.41 eV, and without phonons nothing is absorbed between the two.", "The transition across r²SCAN+rVV10's least direct gap, at the zone-boundary point k = (0.5, 0, −0.5), is forbidden or nearly so: its Kane energy 2|p|²/m is under 0.01 eV. The first transition at that point whose mean Kane energy is 1 eV or more lies 1.27 eV higher.", "Some polarisation reaches 1 per μm at 3.47 eV, and at 3.80 eV all of them do, a spread of 0.33 eV. The first polarisation lies at 30° from c and the last nearly perpendicular to the ac plane, 88° apart.", "Up to 10 eV, the mean ε₂, smoothed by 0.1 eV, has 6 peaks, of which the lowest in energy and the most prominent are 2.3 at 3.8 eV, 5.9 at 4.9 eV, 4.7 at 6.0 eV and 2.1 at 7.0 eV.", "The remaining notes are on the crystal's structure and ground state.", "Its volume ends 5% smaller than in the measured structure from which it began. The calculation leaves out thermal and zero-point expansion."]}, "run_times": {"this_property": ["HSE06 single point with band energies (48 atoms, 24 k-points, bands at 6 k-points): 60 s on 16 vCPUs (Intel Xeon).", "r²SCAN+rVV10 single point with independent-particle optics (48 atoms, 48 k-points, 178 bands, k·p interpolation between the k-points): 43 s on 16 vCPUs (Intel Xeon).", "r²SCAN+rVV10 single point with independent-particle optics (48 atoms, 48 k-points, 1 k-point for the optics, 66 empty bands): 17 s on 16 vCPUs (AMD EPYC).", "Together these used 32 vCPU-minutes."]}}